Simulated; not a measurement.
{"material": "amorphous Ag₂₀Te₅₆Se₂₄", "family": "selector and phase-change alloys", "design": {"base": "Te", "second": "Se", "second_percent": 24, "third": "Ag", "third_percent": 20, "fourth": null, "fourth_percent": 0}, "nominal_atomic_percent": {"Ag": 20.0, "Se": 24.0, "Te": 56.0}, "method": "One cell of this glass, which learned potentials quenched from the melt and DFT then relaxed. One cell's values scatter about the glass's. The melts were cooled under a load, which was chosen to bring six trial glasses near their measured densities. So fast a quench leaves more disorder than a real glass has, and the composition may really crystallise or unmix. VASP then calculated the cells in r²SCAN+rVV10 at one k-point, without spin. A cell counts as relaxed if no force is over 0.15 eV/Å. A learned potential proposes how the ions follow a strain or a field, and directions in which it slides are pinned. That can leave one cell's modulus a fifth too high. The moduli are Voigt's averages, an upper bound. Neighbours are counted within 0.4 Å of the sum of their covalent radii but not across four-membered rings, and their means are over the atoms. The mean bond length averages each kind of bond's median. The formation energy is from the elements' crystals and molecules, whose runs had their own cutoff and k-meshes, with no correction. The electrons' responses are plain r²SCAN's. The spectrum is of independent electrons on a finer mesh, with the empty bands raised by HSE06's shift. Tauc's line is fitted where α is 100,000 to 400,000 per cm. The index is at 1550 nm, from that spectrum alone. The index leaves out the defects' absorption, below the Tauc gap or under 0.25 eV in r²SCAN. A nearly gapless cell's index can be a fifth from the others'.", "check_against_measurements": {"summary": "Against measurements on chalcogenide films and glasses, this method's mean error, and its root-mean-square error in a change, were: density 3% low and 4% (32 cases, and 1 with no value); Young's modulus 14% low and 20% (32 cases); index 7% high and 11% (18 cases); dielectric constant κ 4% high and 24% (8 cases, and 2 with no value); Tauc gap 22% low and 29% (27 cases). Over amorphous materials of all sorts, they were 1% high and 2% for 50 bond lengths, and 1% high and 13% for 53 coordination numbers. Between like materials the Tauc gap did no better than predicting no change. There were too few cases to judge dielectric constant κ. No formation energy or thermal conductivity was compared.", "properties": {"density": {"bar": "met", "least_change_taken_as_resolved": "10%"}, "Young's modulus": {"bar": "missed, with an error in a change of 20%, against a bar of 13% and 44% for predicting no change", "least_change_taken_as_resolved": "22%"}, "refractive index": {"bar": "missed, with an error in a change of 11%, against a bar of 3.5% and 22% for predicting no change", "least_change_taken_as_resolved": "13%"}, "mean bond length": {"bar": "missed, with an error in a change of 2.7% among films, against a bar of 2% and 22% for predicting no change", "least_change_taken_as_resolved": "4%"}, "mean coordination number": {"bar": "missed, with an error in a change of 13% (15% among films), against a bar of 10% and 69% for predicting no change", "least_change_taken_as_resolved": "17%"}}, "failed": {"Tauc gap, between like materials": "an error in a change of 29%, against a bar of 9% and 24% for predicting no change"}}, "atoms_in_the_cell": {"Ag": 20, "Se": 24, "Te": 56}, "density_g_per_cm3": 6.284, "youngs_modulus_gpa": 24.267, "mean_coordination": 3.44, "mean_bond_length_angstrom": 2.817, "formation_energy_ev_per_atom": 0.069, "refractive_index": 4.896, "bulk_modulus_gpa": 28.027, "shear_modulus_gpa": 8.95, "hse06_gap_between_levels_at_gamma_ev": 0.278, "failures": ["It gave no response to a field. Its gap in r²SCAN is under 0.25 eV, which is too narrow for a finite field."], "structure_from_the_learned_potential": {"cubic_cell_side_angstrom": 14.242, "positions_angstrom": {"Ag": [[11.62, 0.631, 6.642], [13.928, 10.249, 12.272], [8.021, 10.786, 7.038], [5.374, 5.605, 1.858], [11.143, 6.246, 13.587], [4.449, 13.84, 5.406], [12.459, 4.938, 9.882], [1.563, 6.288, 1.462], [0.512, 8.654, 6.034], [12.084, 3.116, 3.566], [7.789, 3.033, 3.197], [6.272, 9.238, 8.686], [2.354, 10.953, 0.274], [13.807, 5.193, 4.92], [0.898, 5.387, 12.718], [8.692, 6.794, 11.718], [3.329, 5.423, 10.96], [11.35, 11.637, 8.975], [11.004, 11.164, 11.751], [7.045, 2.403, 8.934]], "Se": [[5.116, 8.321, 0.705], [8.554, 9.99, 0.251], [12.812, 7.755, 4.412], [2.485, 11.633, 7.781], [7.578, 5.569, 14.155], [12.276, 11.219, 14.153], [0.718, 12.268, 11.069], [5.495, 2.625, 1.346], [1.944, 6.556, 5.355], [6.258, 12.868, 7.161], [6.795, 9.288, 3.204], [3.223, 0.676, 3.165], [10.256, 12.642, 6.665], [12.984, 13.456, 0.061], [6.271, 1.649, 4.881], [2.445, 13.912, 7.211], [3.741, 11.276, 11.967], [4.261, 12.364, 1.599], [5.529, 5.877, 9.35], [11.566, 2.542, 8.598], [10.992, 1.345, 1.24], [8.327, 4.268, 10.666], [10.78, 6.94, 9.919], [8.37, 0.187, 8.782]], "Te": [[13.653, 0.777, 8.657], [7.34, 13.42, 2.092], [10.072, 1.041, 10.494], [8.958, 10.399, 9.751], [6.293, 10.306, 13.182], [13.628, 7.641, 12.977], [9.265, 3.989, 7.221], [0.942, 1.983, 11.844], [6.044, 3.586, 6.515], [8.178, 11.141, 4.277], [5.062, 8.433, 6.046], [11.266, 3.868, 12.185], [10.672, 9.394, 4.12], [9.28, 3.442, 0.939], [3.332, 2.339, 13.976], [0.336, 8.868, 9.746], [8.643, 7.413, 2.598], [0.676, 3.914, 2.641], [10.736, 7.929, 7.603], [4.338, 11.363, 3.91], [4.449, 13.696, 12.578], [3.086, 3.225, 3.866], [1.271, 13.419, 13.652], [12.117, 11.719, 5.136], [13.485, 7.904, 1.631], [3.017, 8.356, 10.833], [6.107, 7.928, 11.146], [9.978, 14.036, 2.974], [2.781, 8.31, 13.928], [12.546, 13.437, 10.766], [7.188, 1.165, 14.233], [0.917, 4.264, 10.045], [13.489, 3.247, 13.762], [10.176, 8.77, 12.991], [0.199, 10.623, 2.142], [1.629, 10.843, 4.556], [3.441, 7.302, 3.39], [0.872, 14.185, 2.278], [9.77, 2.117, 5.067], [6.624, 3.885, 12.477], [14.19, 6.574, 8.186], [9.306, 13.432, 12.81], [0.16, 3.081, 6.744], [3.622, 6.831, 7.831], [4.386, 2.726, 9.782], [7.156, 5.597, 4.087], [3.12, 3.021, 6.905], [3.445, 5.106, 13.797], [7.861, 7.906, 6.814], [4.899, 11.648, 8.918], [10.994, 5.695, 5.767], [13.708, 1.158, 4.806], [3.229, 0.231, 9.996], [11.138, 5.323, 2.032], [7.371, 12.29, 11.176], [13.598, 10.766, 7.415]]}}, "structure_relaxed_by_dft": {"cubic_cell_side_angstrom": 14.357, "positions_angstrom": {"Ag": [[11.819, 0.619, 6.442], [13.953, 10.306, 12.428], [8.358, 10.829, 7.227], [5.61, 5.533, 1.327], [11.276, 6.258, 13.718], [4.657, 13.946, 5.368], [12.694, 5.44, 10.306], [1.828, 6.456, 1.727], [0.435, 8.904, 5.998], [12.365, 3.089, 3.236], [7.885, 3.166, 3.295], [6.54, 9.35, 8.906], [2.492, 11.006, 0.336], [13.721, 5.242, 4.697], [0.815, 5.476, 12.806], [8.909, 6.936, 11.914], [3.443, 5.439, 11.103], [11.33, 11.772, 9.075], [11.142, 11.271, 11.886], [6.878, 2.314, 9.059]], "Se": [[5.382, 8.179, 0.731], [8.579, 10.157, 0.208], [12.922, 7.927, 4.383], [2.419, 11.87, 7.758], [7.859, 5.465, 14.006], [12.34, 11.462, 14.323], [0.579, 12.29, 11.133], [5.627, 2.738, 1.191], [1.557, 6.605, 5.61], [6.392, 12.902, 7.153], [6.808, 9.325, 3.272], [3.248, 0.619, 3.26], [10.283, 12.844, 6.778], [13.227, 13.645, 14.352], [5.987, 1.979, 4.796], [2.583, 14.151, 7.206], [3.833, 11.356, 11.863], [4.443, 12.317, 1.602], [5.591, 5.842, 9.364], [11.512, 2.303, 8.619], [11.145, 1.29, 1.369], [8.118, 4.345, 10.453], [10.8, 7.199, 9.993], [8.304, 0.141, 8.948]], "Te": [[13.746, 0.853, 8.616], [7.428, 13.535, 2.145], [10.088, 1.056, 10.582], [9.135, 10.368, 10.002], [6.356, 10.33, 13.182], [13.747, 7.728, 13.227], [9.237, 3.947, 7.203], [0.811, 2.014, 12.105], [6.027, 3.663, 6.724], [8.115, 11.231, 4.351], [4.999, 8.681, 6.408], [11.386, 3.976, 12.154], [10.645, 9.493, 4.142], [9.385, 3.36, 0.955], [3.426, 2.275, 14.081], [0.338, 8.955, 9.913], [8.671, 7.54, 2.495], [0.815, 3.977, 2.573], [10.761, 7.878, 7.5], [4.433, 11.44, 3.96], [4.704, 13.726, 12.505], [3.238, 3.193, 3.879], [1.324, 13.323, 13.515], [12.1, 11.815, 5.268], [13.899, 8.131, 1.844], [3.106, 8.367, 11.034], [6.245, 7.977, 11.298], [10.072, 14.062, 3.061], [3.006, 8.356, 14.23], [12.531, 13.63, 10.821], [7.349, 1.091, 14.288], [0.875, 4.345, 10.187], [13.497, 3.358, 13.909], [10.45, 8.919, 13.342], [0.304, 10.961, 2.223], [1.655, 11.109, 4.649], [3.529, 6.706, 4.017], [0.934, 14.256, 2.164], [9.63, 1.919, 5.125], [6.737, 3.761, 12.456], [14.251, 6.579, 8.394], [9.262, 13.428, 12.897], [0.021, 3.218, 6.816], [3.625, 7.062, 8.224], [4.113, 2.707, 9.886], [7.002, 5.752, 3.781], [3.125, 3.143, 7.077], [3.346, 5.045, 13.908], [7.838, 7.968, 6.903], [4.972, 11.646, 8.836], [10.892, 5.626, 5.737], [13.88, 1.324, 4.726], [3.354, 0.023, 9.941], [11.156, 5.34, 2.038], [7.366, 12.391, 11.146], [13.575, 10.819, 7.531]]}}, "run_times": ["melt and quench on the learned potential PET-MAD-S 1.6 (with VASP's single points, to correct its pressure), 6 runs (100 atoms): 4,748 to 7,315 s each on 4 vCPUs (AMD EPYC, Intel Xeon).", "r²SCAN+rVV10 relaxation in VASP, 6 runs (100 atoms): 858 to 6,053 s each on 16 vCPUs (AMD EPYC).", "a step, with no result, 4 runs: 69 to 160 s each on 16 vCPUs (AMD EPYC, Intel Xeon).", "r²SCAN+rVV10 elastic constants in VASP, 5 runs (100 atoms): 1,013 to 1,790 s each on 16 vCPUs (AMD EPYC, Intel Xeon).", "HSE06 levels in VASP, 4 runs (100 atoms): 246 to 491 s each on 16 vCPUs (AMD EPYC, Intel Xeon).", "r²SCAN optical spectrum in VASP, 4 runs (100 atoms): 452 to 1,497 s each on 16 vCPUs (AMD EPYC, Intel Xeon).", "r²SCAN+rVV10 elastic constants in VASP, with no result: 435 s on 16 vCPUs (AMD EPYC)."]}